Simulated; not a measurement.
{"reaction": "Si(NEtMe)4 + H2O → Si(NEtMe)3(OH) + HNEtMe", "what": "Exchange of NEtMe in tetrakis(ethylmethylamino)silane with H2O, in the gas", "ligands": {"NEtMe": "ethylmethylamido", "OH": "hydroxo"}, "about": "Each species is calculated as one uncharged molecule in vacuum, in its lowest form found, whatever its form in a real solid, liquid or vapour. Molecules are chosen to fill series, and some have never been made.", "series": ["Exchange of NEtMe in M(NEtMe)4 with H2O, in the gas", "Exchange of X in SiX4 with H2O, in the gas", "Exchange of NEtMe in Si(NEtMe)4 with a co-reactant, in the gas"], "method": {"program": "The DFT code, in Gaussian basis sets, with all electrons and scalar relativity (X2C).", "structures": "Shapes, conformers and spins were searched with the learned potential OrbMol-v2. The lowest few of each spin were then relaxed in PBE0-D3(BJ), which also gave the harmonic vibrations. That used x2c-TZVPPall on C and H, and the energies' basis on other atoms.", "energies": "Single points on those structures, each with a search for lower electronic states, in x2c-TZVPPall (quadruple zeta from K on) with added diffuse functions, and with no counterpoise correction. Open shells are unrestricted, and so is a singlet where that lowers it. Each species has the spin that is lowest in ωB97M-V, which is the main method. ωB97M(2) is a double hybrid.", "thermal_terms": "An ideal gas at 1 bar, of rigid rotors with PBE0-D3(BJ)'s unscaled harmonic vibrations. The entropy of modes under about 100 cm⁻¹ is damped by Grimme's formula. Only one conformer counts, so entropies and free energies of floppy molecules are rough. All the methods share these terms, and the spin–orbit shift.", "charges_and_bond_orders": "Intrinsic charges and spin populations come from the DFT code's own form of intrinsic atomic orbitals, and bond orders are Wiberg–Mayer indices in similar orbitals.", "spin_orbit_coupling": "Only degenerate radicals' first-order lowering is counted, from their PBE0 orbitals, or for a free atom from the DFT code's built-in PBE atom."}, "check_against_measurements": "This reaction counts as unchecked, as the check had too few cases like it. On 30 measured exchange enthalpies (nearly all the mean, per ligand, of replacing all of a centre's halides, methyls or hydrides with HF or water), ωB97M-V is off by a mean of 5 kJ/mol (11%), and passes the marks that were set beforehand.", "check_of_the_search": "Of 139 random reactions that were searched again, with 2.5 times the effort and other random starts, 0 of 263 species and 2 of 32 saddles came out over 4 kJ/mol lower. The largest fall in a barrier was 41 kJ/mol (13%). The reaction enthalpies moved by a mean of 0.1 kJ/mol (0.04%). That leaves out 1 whose repeat hadn't ended.", "products_less_reactants": {"enthalpy_at_298_K_kJ_per_mol": {"ωB97M-V": -36.6, "PBE0-D3(BJ)": -36.3, "r²SCAN-D4": -43.6, "ωB97M(2)": -38.3}, "agreement": "The 4 values agree on its sign. They span 7 kJ/mol, or 20% of ωB97M-V's.", "no_value": {"CCSD(T)": "A run failed, or lacked memory."}, "its_parts_kJ_per_mol": {"ωB97M-V electronic energy": -38.8, "spin–orbit shift": 0.0, "PBE0-D3(BJ) zero-point energy": 5.1, "heating to 298 K": -2.8}, "PBE0-D3(BJ)_entropy_at_298_K_J_per_mol_K": 56, "ωB97M-V_Gibbs_energy_at_1_bar_kJ_per_mol": {"298 K": -53, "500 K": -65, "700 K": -76}, "D3(BJ)_dispersion's_part_of_PBE0's_value_kJ_per_mol": 25.0}, "barrier": {"path": "One step, in the reactant's spin, in which one molecule of the co-reactant binds to the centre, and passes a hydrogen to the leaving ligand's donor atom. No other mechanism was searched, and one may be faster. Any complex of the two reactants isn't calculated here. Where a Lewis acid meets a base such as NH3 or H2O, the barrier from their complex can be higher by 100 kJ/mol or more.", "search": "It's the lowest found in 48 tries with the learned potential OrbMol-v2, refined in PBE0-D3(BJ). Only the potential's own saddle, which lies close by, was followed downhill to both sides.", "check_against_measurements": "This kind of step is unchecked, as the check had no such case. A check on 9 measured activation energies (of β-hydride elimination from alkyls of B, Al and Ga, and of the decay of SiH4, Si2H6 and GeH4) missed its marks, as only 5 gave a saddle in PBE0. With ωB97M-V added for such saddles, 9 of the same cases give one, and ωB97M-V is off by a mean of 10 kJ/mol (6.3%), and most on Si2H6, whose saddle lies under its products. Its changes between like molecules are 83% off, and too few are clear for a verdict.", "from_the_separate_reactants_to_the_saddle_without_tunnelling": {"enthalpy_at_298_K_kJ_per_mol": {"ωB97M-V": 105.7, "PBE0-D3(BJ)": 104.3, "r²SCAN-D4": 96.0, "ωB97M(2)": 106.3}, "agreement": "The 4 values agree on its sign. They span 10 kJ/mol, or 10% of ωB97M-V's.", "its_parts_kJ_per_mol": {"ωB97M-V electronic energy": 107.6, "spin–orbit shift": 0.0, "PBE0-D3(BJ) zero-point energy": 5.1, "heating to 298 K": -7.0}, "PBE0-D3(BJ)_entropy_at_298_K_J_per_mol_K": -173, "ωB97M-V_Gibbs_energy_at_1_bar_kJ_per_mol": {"298 K": 157, "500 K": 191, "700 K": 225}, "D3(BJ)_dispersion's_part_of_PBE0's_value_kJ_per_mol": -14.2}, "saddle_in_PBE0-D3(BJ)": {"imaginary_wavenumber_cm⁻¹": 562, "breaking": [{"bond": "O–H", "length_Å": 1.327, "order": 0.31}, {"bond": "Si–N", "length_Å": 1.906, "order": 0.55}], "forming": [{"bond": "N–H", "length_Å": 1.154, "order": 0.54}, {"bond": "Si–O", "length_Å": 2.214, "order": 0.27}], "moving_hydrogen's_intrinsic_charge_e": 0.33, "centre's_intrinsic_charge_e": 1.46, "atoms_Å": "Si 0.000 0.000 0.000; C 3.631 1.123 -0.086; C 2.388 1.142 -0.967; N 1.144 1.276 -0.250; C 0.987 2.530 0.438; H 3.582 0.314 0.647; H 3.754 2.059 0.462; H 4.528 0.980 -0.693; H 2.487 1.965 -1.693; H 2.347 0.223 -1.553; H 1.705 2.685 1.257; H -0.013 2.604 0.864; H 1.118 3.366 -0.262; C 0.014 -3.138 2.638; C -0.388 -2.582 1.287; N 0.613 -1.641 0.749; C 1.735 -2.303 0.100; H -0.749 -3.826 3.004; H 0.124 -2.329 3.362; H 0.957 -3.687 2.588; H -1.337 -2.049 1.369; H -0.534 -3.393 0.568; H 2.157 -3.067 0.757; H 2.516 -1.578 -0.122; H 1.428 -2.771 -0.836; C 0.852 -0.277 -3.947; C -0.016 0.273 -2.824; N -0.099 -0.588 -1.664; C -0.776 -1.822 -1.972; H 0.454 -1.211 -4.347; H 1.870 -0.469 -3.601; H 0.902 0.437 -4.771; H 0.364 1.244 -2.510; H -1.025 0.454 -3.234; H -1.674 -1.646 -2.583; H -0.151 -2.528 -2.535; H -1.113 -2.328 -1.070; C -2.663 2.139 -1.033; C -2.586 0.668 -0.655; N -1.633 0.384 0.409; C -2.198 0.698 1.705; H -3.427 2.304 -1.797; H -1.705 2.480 -1.431; H -2.913 2.764 -0.174; H -2.336 0.088 -1.540; H -3.575 0.322 -0.327; H -2.476 1.757 1.786; H -3.114 0.114 1.864; H -1.486 0.482 2.493; O 0.509 0.215 2.145; H 0.886 -0.949 1.631; H 1.191 0.872 2.265"}}, "rates": {"method": "Transition-state theory for this one path, with no tunnelling or recrossing, for a free precursor molecule in 100 Pa of the co-reactant. It's capped where the step or its reverse would outrun the collisions of hard spheres 5 Å across. Where the two bind by over about 90 kJ/mol, most of the precursor can be held as their complex, and reacts more slowly than this. It's the forward rate alone, in the high-pressure limit, so a small molecule at a reactor's pressure can be far slower, and a surface far faster. The rates aren't checked against measurements, and an error of 10 kJ/mol changes one 8-fold at 300 °C. The methods share their entropies, whose error can be tenfold too, and isn't in the spread.", "200 °C": {"log10_of_the_rate_per_s": {"ωB97M-V": -10.6, "PBE0-D3(BJ)": -10.5, "r²SCAN-D4": -9.6, "ωB97M(2)": -10.7}, "spread_across_methods_in_powers_of_ten": 1.1, "in_ωB97M-V": {"set_by": "the saddle", "ΔH_kJ_per_mol": 105, "log10_of_the_prefactor_of_exp(−ΔH/RT)_per_s": 1.0}}, "300 °C": {"log10_of_the_rate_per_s": {"ωB97M-V": -8.5, "PBE0-D3(BJ)": -8.4, "r²SCAN-D4": -7.6, "ωB97M(2)": -8.6}, "spread_across_methods_in_powers_of_ten": 0.9, "in_ωB97M-V": {"set_by": "the saddle", "ΔH_kJ_per_mol": 106, "log10_of_the_prefactor_of_exp(−ΔH/RT)_per_s": 1.1}}, "400 °C": {"log10_of_the_rate_per_s": {"ωB97M-V": -7.0, "PBE0-D3(BJ)": -6.9, "r²SCAN-D4": -6.2, "ωB97M(2)": -7.0}, "spread_across_methods_in_powers_of_ten": 0.8, "in_ωB97M-V": {"set_by": "the saddle", "ΔH_kJ_per_mol": 106, "log10_of_the_prefactor_of_exp(−ΔH/RT)_per_s": 1.3}}}, "species": [{"species": "Si(NEtMe)4", "name": "tetrakis(ethylmethylamino)silane", "formula": "C12H32N4Si", "spin": "singlet", "starts_relaxed": {"by the learned potential": 64, "by DFT, until clearly higher": 2}, "in_PBE0-D3(BJ)": {"bonds_to_the_centre": [{"ligand": "NEtMe", "count": 4, "distances_Å": {"Si–N": 1.722}, "bond_order": 0.81, "relaxed_force_constant_N_per_m": 411, "ligand's_intrinsic_charge_e": -0.37}], "angles_degrees": {"N–Si–N": [105, 111, 112, 113]}, "centre's_charge_e": {"intrinsic": 1.47, "Bader": 3.15}, "dipole_moment_D": 0.13, "highest_filled_level_eV": -5.83, "orbital_gap_eV": 5.61, "zero_point_energy_kJ_per_mol": 1172.4, "entropy_at_298_K_J_per_mol_K": 665, "strongest_harmonic_infrared_bands_[cm⁻¹,km/mol]": [[1042, 451], [1234, 172], [2976, 196], [2994, 247], [3121, 273]], "atoms_Å": "Si 0.000 0.000 0.000; C 3.568 0.760 -0.291; C 2.563 0.658 0.847; N 1.226 1.096 0.512; C 1.072 2.528 0.452; H 3.644 1.781 -0.671; H 3.271 0.114 -1.120; H 4.563 0.454 0.040; H 2.513 -0.376 1.191; H 2.921 1.249 1.702; H 1.352 2.992 1.407; H 0.033 2.784 0.246; H 1.689 2.995 -0.328; C 0.644 -1.891 3.062; C -0.278 -2.043 1.860; N 0.283 -1.585 0.608; C 1.258 -2.476 0.031; H 0.168 -2.276 3.966; H 0.889 -0.840 3.227; H 1.579 -2.437 2.923; H -1.203 -1.494 2.045; H -0.564 -3.098 1.752; H 2.144 -2.617 0.664; H 1.600 -2.085 -0.928; H 0.825 -3.470 -0.146; C 1.264 0.567 -3.686; C 0.257 0.911 -2.601; N -0.050 -0.187 -1.712; C -0.742 -1.285 -2.341; H 0.896 -0.217 -4.349; H 2.202 0.225 -3.245; H 1.475 1.444 -4.301; H 0.650 1.737 -2.007; H -0.666 1.283 -3.076; H -1.644 -0.949 -2.874; H -0.112 -1.811 -3.068; H -1.049 -2.012 -1.589; C -3.600 -0.603 0.291; C -2.716 0.560 -0.136; N -1.471 0.669 0.592; C -1.604 1.199 1.926; H -4.530 -0.615 -0.281; H -3.863 -0.541 1.349; H -3.087 -1.554 0.127; H -3.273 1.501 -0.021; H -2.487 0.467 -1.199; H -2.073 2.192 1.909; H -2.211 0.564 2.585; H -0.621 1.301 2.386"}}, {"species": "H2O", "name": "water", "formula": "H2O", "smiles": "O", "spin": "singlet"}, {"species": "Si(NEtMe)3(OH)", "name": "tris(ethylmethylamino)(hydroxy)silane", "formula": "C9H25N3OSi", "spin": "singlet", "starts_relaxed": {"by the learned potential": 48, "by DFT, until clearly higher": 2}, "in_PBE0-D3(BJ)": {"bonds_to_the_centre": [{"ligand": "NEtMe", "count": 3, "distances_Å": {"Si–N": 1.708}, "bond_order": 0.82, "relaxed_force_constant_N_per_m": 442, "ligand's_intrinsic_charge_e": -0.36}, {"ligand": "OH", "count": 1, "distances_Å": {"Si–O": 1.655}, "bond_order": 0.75, "relaxed_force_constant_N_per_m": 435, "ligand's_intrinsic_charge_e": -0.46}], "angles_degrees": {"N–Si–N": [106, 111, 114], "N–Si–O": [103, 108, 114]}, "centre's_charge_e": {"intrinsic": 1.57, "Bader": 3.18}, "dipole_moment_D": 1.21, "highest_filled_level_eV": -5.92, "orbital_gap_eV": 5.67, "zero_point_energy_kJ_per_mol": 916.4, "entropy_at_298_K_J_per_mol_K": 601, "strongest_harmonic_infrared_bands_[cm⁻¹,km/mol]": [[847, 264], [1044, 324], [1243, 160], [2973, 168], [2983, 256]], "atoms_Å": "Si 0.000 0.000 0.000; C 1.540 -1.152 -3.272; C 1.840 -0.439 -1.962; N 1.130 -0.979 -0.824; C 1.614 -2.251 -0.350; H 2.101 -0.702 -4.094; H 0.475 -1.087 -3.503; H 1.811 -2.208 -3.225; H 2.923 -0.467 -1.770; H 1.581 0.618 -2.070; H 2.677 -2.201 -0.069; H 1.044 -2.564 0.523; H 1.513 -3.037 -1.106; C 3.045 2.202 0.786; C 2.184 1.077 1.339; N 0.789 1.175 0.969; C 0.061 2.220 1.646; H 3.015 2.204 -0.305; H 4.084 2.081 1.100; H 2.707 3.180 1.136; H 2.570 0.122 0.977; H 2.273 1.056 2.435; H -0.996 2.177 1.379; H 0.140 2.122 2.738; H 0.418 3.223 1.381; C -1.856 3.175 -1.502; C -0.740 2.149 -1.614; N -1.064 0.863 -1.035; C -2.089 0.135 -1.748; H -1.539 4.128 -1.932; H -2.754 2.857 -2.033; H -2.124 3.344 -0.457; H 0.153 2.532 -1.116; H -0.479 2.026 -2.678; H -3.064 0.628 -1.682; H -1.842 0.029 -2.814; H -2.200 -0.865 -1.328; O -0.887 -1.101 0.860; H -1.378 -0.749 1.600"}}, {"species": "HNEtMe", "name": "ethylmethylamine", "formula": "C3H9N", "smiles": "CCNC", "spin": "singlet"}], "run_times": ["search over shapes, conformers and spins, with the learned potential OrbMol-v2, 4 runs (3 to 49 atoms): 13 to 679 s each on 4 vCPUs (AMD EPYC).", "PBE0-D3(BJ) relaxations and vibrations, in the DFT code, 2 runs (39 to 49 atoms): 387 to 747 s each on 16 vCPUs (AMD EPYC).", "single points in four functionals, with PBE0's charges and bond orders, in the DFT code, 2 runs (39 to 49 atoms): 271 to 417 s each on 16 vCPUs (AMD EPYC).", "PBE0-D3(BJ) relaxations and vibrations, in the DFT code, 2 runs (3 to 13 atoms): 7 to 25 s each on 4 vCPUs (AMD EPYC).", "single points in four functionals, with PBE0's charges and bond orders, in the DFT code, 2 runs (3 to 13 atoms): 13 to 39 s each on 4 vCPUs (AMD EPYC).", "CCSD(T), not tried on CPUs once it had given no value on a GPU: 2 s on 4 vCPUs (AMD EPYC).", "CCSD(T) in a triple-zeta basis, and MP2 in a quadruple-zeta one, in the DFT code (3 atoms): 3 s on 4 vCPUs (AMD EPYC).", "CCSD(T) in a triple-zeta basis, and MP2 in a quadruple-zeta one, in the DFT code (39 atoms): 75 s on one H200.", "CCSD(T) in a triple-zeta basis, and MP2 in a quadruple-zeta one, in the DFT code (13 atoms): 26 s on 8 vCPUs (AMD EPYC).", "search for the saddle point, with the learned potential OrbMol-v2 (52 atoms): 4,971 s on 4 vCPUs (AMD EPYC).", "PBE0-D3(BJ) saddle search and vibrations, in the DFT code (52 atoms): 355 s on 32 vCPUs (AMD EPYC).", "single points in four functionals, with PBE0's charges and bond orders, in the DFT code (52 atoms): 268 s on 32 vCPUs (AMD EPYC)."]}